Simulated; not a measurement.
{"formula": "GaO", "space_group": "P4_12_12", "property": "point defect", "of": {"defect": "C on O's site"}, "method": {"name": "r²SCAN supercell at one k-point, searched from several starting structures in PBEsol, corrected for its size, and set against HSE06's band edges", "program": "VASP 6.6.1, with our DFT code for the band edges and the permittivity, and pydefect 0.10.1 for the correction", "known_error": "Twenty-four acceptors' levels were 0.26 eV from measured ones on average, and mostly too deep; formation energies were 0.5 eV off for Schottky and Frenkel pairs, nearly all in halides, and a like calculation of neutral oxygen vacancies was 0.8 eV off."}, "notes": ["Charges from +4 to −2 were calculated, in a supercell of 64 atoms whose images lie 10.7 Å apart. There, at one mean-value k-point, away from Γ, VASP relaxed 28 defect structures with PBEsol, and then, with r²SCAN, the best at each charge that the defect held. A relaxation stops, often at its first step in the second functional, once it is predicted to gain under 4 meV more in the first or 8 meV in the second, and that gain is counted. One that runs out of steps may have up to 50 meV left. The size correction (after Kumagai and Oba) uses a static permittivity of 6.7 to 7.2 by axis.", "Each charge's spin was chosen at a k-point that splits degenerate levels, and in PBEsol unless another came close there, so a higher one may be the true one. Only the nearest neighbours are listed, so longer bonds may be left out.", "The remaining notes are on the crystal's structure and ground state.", "The crystal lies 61 meV per atom above another structure of this formula, one from our own calculations in space group Pbca.", "The gap in r²SCAN is typically 20 to 30% too narrow, by our tests."], "caution": "Some of these results are doubtful; see the notes after them.", "structure": {"cell": {"a": 5.351, "c": 8.961}, "sites": [["Ga", "8b", 0.0532, 0.1641, 0.1523], ["O", "8b", 0.0587, 0.7375, 0.4604]], "relaxed_in": "r²SCAN", "starting_structure": "a calculated one from the Alexandria database"}, "values": {"stable_charges": null, "transition_levels": null, "formation_energy_with_fermi_level_at_valence_band_top_eV": null, "formation_energy_with_fermi_level_in_mid_gap_eV": null}, "ground_state": {"method": "r²SCAN", "program": "our DFT code", "energy_above_hull_meV_per_atom": 61, "magnetic_order": "none"}, "notes_on_the_results": {"notes": ["The band edges are HSE06's, by our DFT code, 4.9 eV apart. Aligned by the mean electrostatic potential, HSE06's valence-band top lies 0.42 eV below r²SCAN's, and its conduction-band bottom 0.36 eV above r²SCAN's, whose gap is 4.08 eV with the supercell's settings. Unless it is said below, a deep level stays put while those edges move, so its depth changes by that edge's shift.", "The defect's levels aren't settled, since at a charge of +4, +3 and +1 the whole cell rearranged. Started from the same rearrangement, the perfect supercell gains nothing that matters in PBEsol, so the rearrangement is the defect's own, and reaches too far for this cell.", "The study goes on without counting those runs of the defect, so none of the numbers below is settled. That leaves no calculated state at a charge of +4 and +3, though one there may be stable. It may lie far lower, so any formation energy below may be far too high, and any charge beyond those that were calculated is a guess. As the Fermi level rises through the gap, the defect's charge goes from +2 to 0, then −1, then −2. (+2/0) lies 0.91 eV above the valence-band top and 3.95 eV below the conduction-band bottom. It takes more than one electron at once (negative U), and there the charge +1 lies 0.15 eV higher. (0/−1) isn't settled: it comes out 2.04 eV above the valence-band top and 2.82 eV below the conduction-band bottom, but would move towards the trapped hole's level by as much as that one is too deep. The crossing (0/−2) doesn't depend on that, and lies 2.34 eV above the valence-band top. (−1/−2) lies 2.64 eV above the valence-band top and 2.22 eV below the conduction-band bottom: its hole traps itself on and around one C (one with 4 Ga neighbours). That comes from the closed shell's own orbital, counted from the band edge, which avoids the self-interaction that spreads such a carrier. This level moves with that edge, so HSE06's shift is no part of its depth. In our tests a carrier that spreads this far over its neighbours came out 0.2 to 0.3 eV too deep in a cell of the usual size.", "At a charge of −2, it has 4 Ga at 1.93 to 2.05 Å, where O had 3 Ga at 1.86 to 1.92 Å, and lies 0.9 Å off the site, and one Ga atom has moved 1.4 Å towards the defect's site. At a charge of 0, with two unpaired electrons and 57% of the atoms' spin on one C, it has 3 Ga at 1.92 to 2.06 Å, where O had 3 Ga at 1.86 to 1.92 Å. At a charge of +2, it has 1 O at 1.22 Å and 1 Ga at 2.01 Å, where O had 3 Ga at 1.86 to 1.92 Å (of which 2 Ga are now 2.45 to 2.65 Å away), and lies 1.0 Å off the site, and one Ga atom has moved 1.5 Å off its site. At a charge of −1 the defect has the trapped hole. 27% of its orbital is on one C, with 31% in all on three Ga nearby. The C's 4 bonds to Ga, of 1.93 to 2.05 Å, lengthen by between 0.02 and 0.07 Å.", "Formation energy, not settled: 3.78 eV with the Fermi level in mid-gap (2.34 eV at the valence-band top and −0.88 eV at the conduction-band bottom), under the conditions of growth that favour the defect most, with chemical potentials, counted from the elements at 0 K, of 0.00 eV for C and −3.48 eV for O, in equilibrium with elemental C, elemental Ga and solid Ga₂O₃ from the Materials Project. Where the energy is below zero, the defect would form until it had moved the Fermi level. These energies put the crystal 31 meV per atom above its competing phases of other formulas, so it is taken as level with them, which narrows the chemical potentials' range or fixes them.", "At a charge of −1 the defect can capture an electron from the conduction-band bottom, which frees 2.22 eV. Its luminescence isn't settled, since its levels aren't, so these numbers are only for information. The atoms then move, by 2.7 amu^½ Å in mass-weighted distance, and give 0.50 eV to phonons, so the emission peaks at 1.72 eV. Of that relaxation, 0.21 eV is the correction for the cell's size, mostly for the ions' polarisation beyond it. The motion and its forces are only those within the cell. By the forces that set off that motion, the phonons' mean energy is 54 meV, and so the Huang–Rhys factor is 9.2. That makes the band 0.39 eV wide at half its height in the cold, and 0.44 eV at 300 K. The two states' parabolas cross 1.5 eV up, which is the classical barrier to capture without light. Any error in HSE06's gap passes into these energies.", "At a charge of +4, +3, +2 and +1 at least one starting structure didn't settle, or rearranged the whole cell, and is left out.", "These further numbers aren't settled. States at a charge of +4, +3 and +1 aren't counted, since the whole cell rearranged. If they are counted, then by r²SCAN's own states, at +4, +3, +2, +1, 0, −1 and −2, without the trapped one, (+4/+3) lies 0.01 eV above the valence-band top, (+3/0) lies 0.95 eV above the valence-band top and the uncounted state at a charge of +1 misses being stable by 0.78 eV."]}, "run_times": {"this_property": ["Our DFT code, r²SCAN single point (16 atoms, 36 k-points): 9 s on 4 vCPUs (Intel Xeon).", "Our DFT code, HSE06 single point with band energies (16 atoms, 32 k-points, bands at 2 k-points): 55 s on 16 vCPUs (Intel Xeon).", "Our DFT code, r²SCAN single point with band energies (16 atoms, 72 k-points, bands at 4 k-points): 16 s on 4 vCPUs (Intel Xeon).", "Our DFT code, r²SCAN DFPT Γ-point phonons, permittivity and Born charges with their ground state (16 atoms, 36 k-points, further k-points of its own for the field's response): 52 s on 16 vCPUs (AMD EPYC).", "pydefect, finite-size charge corrections, 47 runs: 1 to 7 s each on 4 vCPUs, summing to 2.0 min.", "Its runs, timed or not, include those on the perfect crystal, and any on an element, but not those behind its hull of competing phases."]}}